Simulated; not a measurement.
{"property": "binding of a point defect to a dislocation", "host": "ZnO", "host_structure": "wurtzite", "dislocation": "threading edge (a-type) dislocation", "burgers_vector": "1/3⟨11-20⟩, 3.24 Å long", "line": "[0001]", "glide_plane": "{1-100}", "form": "8 ring (rings as seen along the line)", "defect": "S in place of O", "series": ["Substitutes for O, and its vacancy, at the threading edge (a-type) dislocation (8 ring) in ZnO, by defect", "S in place of O at the dislocations of ZnO, by dislocation"], "definition": "The defect's energy in the perfect crystal less that at its best place found at the core, each over the same cell without it, so that a positive value means attraction. The defect is defined by the atoms added and removed, and may take any shape. The main value has the Fermi level at the middle of each method's own gap, and on each side the charge that HSE06 makes stable there, among those found. The cores' own bands keep their filling.", "cell": "A periodic cell of 680 atoms, 10.4 Å long along the line, has two straight dislocations of opposite sign. Each lies 18 Å from the nearest other, and the cell was strained to cancel its mean stress, except along the line. One dislocation takes the defect.", "method": "Plane-wave PAW DFT in our DFT code, at 0 K, with no vibrations or spin–orbit coupling. Every run has a cutoff of 330 eV (the middle of its fade, and below the program's default for many elements) and Gaussian smearing of 0.01 eV. r²SCAN relaxed the structures, at its own lattice. The values in HSE06 and a dielectric-dependent r²SCAN hybrid (23.0% exact exchange, which is 1/ε∞ in r²SCAN) are single points on those. Each supercell's energy follows our DFT code's search for lower electronic states, magnetic ones included. The reference is a perfect supercell of 672 atoms with the same length along the line. Forces are under 0.02 eV/Å, at the k-point (¼, ¼, ¼). Charged cells have Kumagai and Oba's correction, with r²SCAN's static permittivity (a mean of 9.1), and the two cells are aligned by the potential at the atoms farthest from the cores. A charge counts only where our own test finds its carriers bound to the defect, and not spread through the cell or along a core. A carrier that only a hybrid's own relaxation would trap is missed.", "search": "At the core the learned potential PET-MAD made 62 relaxations, from unlike sites and from random leaps. At each charge of the main search another learned potential relaxed 42 starts. DFT relaxed 8 structures: the lowest of those and some sites picked for their strain or bonding, and at other charges its own lowest. The perfect crystal was searched likewise, with 3 in DFT.", "known_errors": "This kind of calculation missed its small check against measurements. In Si, r²SCAN binds neutral O 44% and neutral B 90% more strongly than measured, and neutral Au 53% more weakly, though measurements average over sites. A weaker check of sites, mostly against images of nitride alloys, passed with 9 of 10: in eight cases in GaN, AlN and diamond (four from one experiment) r²SCAN puts the solute on the observed side of the core, as its size alone would, and in GaN it picks the dislocation that gathers more Al, but not the one that gathers more Mg. Binding energies in other hosts, and the charge levels, are unchecked. In 15 repeats, a cell with 1.8 times the atoms changed r²SCAN's binding by 0.025 eV (3%) on average, and by up to 0.08 eV (20%) for a charged dopant in GaAs. In 5, a longer line changed it by 0.016 eV (1%) on average. In 29 random cases, two searches from different seeds, one twice as wide and neither with exchanges of atoms, gave main values within 0.05 eV in 25. For a vacancy and an interstitial in SiC they differed by 0.6 and 0.7 eV (19 and 66%). In 6 cases the energy at some charge differed by over 0.1 eV, so the other charges and the levels are less sure. On 67 bindings in 14 semiconductors, r²SCAN in VASP differed by 0.024 eV (2%) on average, and at most by 0.18 eV (43%), for Cu in InP. That leaves out five in which VASP ended in another spin state, and those in which it gave no value. In 58 tests of r²SCAN, PBEsol and RPBE on small cells, these settings gave forces within 0.5% of those at 600 eV with the default cores.", "charge": {"at_the_core": 0, "in_the_perfect_crystal": 0}, "binding_energy_eV": {"r²SCAN": 1.3, "HSE06": 1.42, "dielectric-dependent r²SCAN hybrid": 1.47}, "agreement": "All find attraction. They span 0.17 eV, or 12% of their mean size.", "second_code": {"about": "r²SCAN single points on the same structures and k-points, in VASP at 520 eV with its own PAW files and from the same starting moments, with the charge 0 on both sides.", "binding_eV": {"VASP": 1.28, "our DFT code": 1.3}}, "by_charge": {"+2": {"r²SCAN at the core": "1 O at 1.69 Å, 0.0 μB, and metastable, as freeing carriers to a band gains 0.09 eV", "r²SCAN in the perfect crystal": "leaves holes in a band"}, "0": {"r²SCAN at the core": "5 Zn at 2.35–2.46 Å, 0.0 μB", "r²SCAN in the perfect crystal": "4 Zn at 2.24–2.26 Å, 0.0 μB", "binding_eV": {"r²SCAN": 1.3, "HSE06": 1.42}}, "−2": {"r²SCAN at the core": "not calculated", "r²SCAN in the perfect crystal": "leaves electrons in a band"}}, "charge_levels": {"about": "Transitions between the charges that count, in eV above the perfect crystal's valence edge, so with no shallow, hydrogen-like ones. HSE06 has only the charges that r²SCAN makes stable, or nearly so, in or near its gap, at the core or in the crystal. The core's are given only within the window in which the clean core stays neutral, as judged by the clean array's bands and by opening or forming a bond to trap two carriers, with like trials of one.", "r²SCAN": {"crystal's_gap": 1.26, "in_the_perfect_crystal": "none found", "window": [0.18, 1.19], "at_the_core": "none found", "binding_eV_with_the_Fermi_level_at_the_window's_ends": [1.3, 1.3]}, "HSE06": {"crystal's_gap": 2.54, "in_the_perfect_crystal": "none found", "window": [0.21, 2.45], "at_the_core": {"+2/0": 0.88}, "binding_eV_with_the_Fermi_level_at_the_window's_ends": [2.77, 1.42]}}, "by_place": {"about": "r²SCAN's binding at each unlike place that it relaxed, with the charge 0 there and in the perfect crystal. It leaves out 2 where the defect didn't hold that charge or the other dislocation changed, which may be lower.", "columns": ["x from the core's middle (Å)", "y", "the clean site's volume (% over the crystal's)", "nearest atoms", "binding (eV)"], "rows": [[1.4, 1.6, 8.7, "5 Zn at 2.35–2.46 Å", 1.3], [13.5, 3.1, 0.0, "4 Zn at 2.25–2.26 Å", 0.06, "between the dislocations"], [-0.2, 0.1, -1.1, "5 Zn + 1 O at 2.21–2.68 Å", -0.25]]}, "structures_in_r²SCAN": {"about": "Of the main states. Atoms are given in Å from the guest, with z along the line, and at the core y normal to {1-100}. The crystal's nearest neighbours are 1.97 Å apart. A Löwdin charge depends on its basis, and suits only a comparison of the two places.", "clean_core": {"period_ang": 5.21, "in_5.21_ang_of_line": {"rings_of_3_4_5_or_7_atoms": {}, "atoms_without_their_four_usual_neighbours": {"O bonded to 3 Zn": 1, "Zn bonded to 3 O": 1}}, "shortest_and_longest_bonds_ang": {"Zn–O": [1.86, 2.1]}, "least_and_greatest_bond_angle_deg": [86, 135]}, "at_the_core": {"ang_from_the_core's_middle": 2.2, "side": "away from the extra half-plane (stretched)", "clean_site's_Voronoi_volume_percent_over_the_crystal's": 8.7, "clean_site's_neighbours": {"Zn": 4}, "electron's_potential_energy_at_the_clean_site_over_the_far_atoms'_eV": -0.08, "nearest_atoms": "5 Zn at 2.35–2.46 Å", "ang_off_its_site": 0.2, "host_atoms_that_moved_over_0.3_bonds": 0, "Lowdin_charge_e": -1.09, "moment_added_to_the_cell_muB": 0.0, "atoms": ["S 0.00 0.00 0.00", "Zn 0.00 -0.14 -2.35", "Zn -2.00 1.08 0.74", "Zn 2.00 1.09 0.74", "Zn 1.33 -1.92 0.69", "Zn -1.35 -1.93 0.69", "O -0.01 -3.13 -0.08", "Zn -0.01 -0.17 3.15", "O -1.80 0.99 -2.67", "O 1.80 1.00 -2.67", "O -1.82 0.99 2.70", "O -1.77 2.91 0.02", "O 1.83 1.00 2.69", "O 1.31 -1.76 2.61", "O 1.78 2.92 0.02", "O -1.35 -1.77 2.60", "O 1.31 -1.75 -2.72", "O -1.35 -1.76 -2.71"]}, "in_the_perfect_crystal": {"nearest_atoms": "4 Zn at 2.24–2.26 Å", "ang_off_its_site": 0.02, "host_atoms_that_moved_over_0.3_bonds": 0, "Lowdin_charge_e": -1.12, "moment_added_to_the_cell_muB": 0.0, "relaxation_volume_from_the_cell's_pressure_ang3": 11.7, "atoms": ["S 0.00 0.00 0.00", "Zn -1.84 1.06 0.73", "Zn 0.00 -2.12 0.73", "Zn 1.84 1.06 0.73", "Zn 0.00 0.00 -2.26", "Zn 0.00 0.00 3.18", "O 1.66 0.96 -2.69", "O -1.66 0.96 -2.69", "O 0.00 -1.92 -2.69", "O 1.67 0.96 2.69", "O -1.67 0.96 2.69", "O 0.00 -1.93 2.69", "O -1.67 2.88 0.01", "O -3.33 0.01 0.01", "O 3.33 0.01 0.01", "O 1.67 2.88 0.01", "O 1.65 -2.89 0.01", "O -1.65 -2.89 0.01"]}}, "run_times": ["r²SCAN relaxation of the host alone in the dipole's cell, with a search for lower electronic states, in our DFT code (680 atoms): 58 s on one H100.", "a search of a defect's sites and shapes, with the learned potential PET-MAD, 2 runs (672 to 680 atoms): 281 to 423 s each on 16 vCPUs (AMD EPYC, Intel Xeon).", "r²SCAN relaxation of the defect in the dipole's cell, with a search for lower electronic states, in our DFT code, 8 runs (680 atoms): 37 to 53 s each on one H100.", "relaxations with a learned potential, and not DFT, 6 runs (672 to 680 atoms): 3 to 19 s each on one shared H100.", "r²SCAN relaxation of the host after the guest has left, in the dipole's cell, with a search for lower electronic states, in our DFT code, 2 runs (680 atoms): 49 to 58 s each on one H100.", "HSE06 single point of the defect in the dipole's cell, with a search for lower electronic states, in our DFT code, 2 runs (680 atoms): 91 to 95 s each on one H100.", "HSE06 single point of the host alone in the dipole's cell, with a search for lower electronic states, in our DFT code (680 atoms): 89 s on one H100.", "r²SCAN relaxation of carriers that the clean core traps, in the dipole's cell, with a search for lower electronic states, in our DFT code, 9 runs (680 atoms): 41 to 124 s each on one H100.", "dielectric-dependent r²SCAN hybrid single point of the defect in the dipole's cell, with a search for lower electronic states, in our DFT code (680 atoms): 123 s on one H100.", "dielectric-dependent r²SCAN hybrid single point of the host alone in the dipole's cell, with a search for lower electronic states, in our DFT code (680 atoms): 114 s on one H100.", "r²SCAN relaxation of the host alone in the perfect supercell, with a search for lower electronic states, in our DFT code (672 atoms): 620 s on 32 vCPUs (AMD EPYC).", "r²SCAN relaxation of the defect in the perfect supercell, with a search for lower electronic states, in our DFT code, 3 runs (672 atoms): 36 to 52 s each on one H100.", "HSE06 single point of the defect in the perfect supercell, with a search for lower electronic states, in our DFT code (672 atoms): 93 s on one H100.", "HSE06 single point of the host alone in the perfect supercell, with a search for lower electronic states, in our DFT code (672 atoms): 86 s on one H200.", "dielectric-dependent r²SCAN hybrid single point of the defect in the perfect supercell, with a search for lower electronic states, in our DFT code (672 atoms): 119 s on one H100.", "dielectric-dependent r²SCAN hybrid single point of the host alone in the perfect supercell, with a search for lower electronic states, in our DFT code (672 atoms): 106 s on one H200."]}